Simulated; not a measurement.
{"formula": "Tl2PbV3F12", "space_group": "C2/m", "property": "relaxed structure and formation energy", "method": {"name": "r²SCAN+U (U = 1 eV on V)", "program": "dft", "known_error": "On oxides and halides with a U in our tests, it missed measured formation enthalpies by 0.03 eV per atom and volumes by 1% on average. Its competing phases and elements may have used any of our builds. Put on one zero, their energies agreed within 0.13 meV per atom in nine of ten, but about one magnetic run in fifty ended in another state."}, "notes": ["A learned potential took the relaxation's first steps, and DFT finished it. No distortion of lower symmetry was looked for, except any that an order of spins or orbitals brings, so the crystal may be unstable against one.", "The values with spin–orbit coupling rest on a further run, with no atom moved and the spins started along c. All the others leave it out. In our tests on four compounds of Pb, formation energies lay 0.12 eV per atom below measured enthalpies on average without the coupling, and 0.03 below with it.", "The hull is built from a list of measured and predicted phases of these elements, in the same method. Most of those were relaxed by a learned potential and then loosely by DFT, which in a few left the potential's cell as it was.", "The energies of the metals with a U, and of O₂, F₂ and Cl₂, each have a shift that is fitted to measured formation enthalpies.", "In our tests on fluorides of Cr and Co, the method favoured the metal's higher valence by about 0.2 eV per metal atom, which bears on the energy above the hull.", "The states at the Fermi level are averaged over about 0.1 eV.", "A label such as V1 counts that element's sites, in the structure's order.", "The formation energy is relative to hcp Tl, fcc Pb, V's fitted energy and F₂'s fitted energy.", "Our list of phases has no other structure of this formula, so none was compared.", "r²SCAN+U can choose the wrong magnetic order, or give one to a crystal that really has none.", "With a U, an order of the d orbitals can distort a crystal far more than it really does."], "caution": "Some of these results are doubtful; see the notes after them.", "values": {"formation_energy_eV_per_atom": -2.812, "energy_above_hull_meV_per_atom": 7, "band_gap_eV": 0.0, "states_at_fermi_level_per_eV_per_atom": 0.19, "unenhanced_sommerfeld_coefficient_mJ_per_K2_per_mol_of_atoms": 0.45, "density_g_per_cm3": 5.83, "volume_Å3_per_atom": 15.78, "magnetic_order": "ferrimagnetic", "kind_of_order_is_decided_in_this_method": false, "net_moment_μB_per_formula_unit": 2.99, "formation_energy_with_spin_orbit_eV_per_atom": -2.768, "band_gap_with_spin_orbit_eV": 0.0, "states_at_fermi_level_with_spin_orbit_per_eV_per_atom": 0.18, "dimensions_of_bonding": 3, "is_polar": false, "nearest_neighbours_Å": {"V–F": 1.88, "Tl–F": 2.52, "Pb–F": 2.54}, "neighbours": {"Tl": "5 F (1 at 2.52, 2 at 2.87 and 2 at 2.89 Å) [3 more F at 3.39 to 3.41 Å]", "Pb": "10 F (4 at 2.54, 2 at 2.71 and 4 at 2.84 Å)", "V1": "6 F (2 at 1.88 and 4 at 1.96 Å) [VF₆ octahedron, angles 86 to 94°]", "V2": "6 F (2 at 1.97, 2 at 1.99 and 2 at 2.04 Å) [VF₆ octahedron, angles 84 to 96°]", "F1": "1 V at 1.88 Å, 1 Tl at 2.52 Å and 1 Pb at 2.71 Å", "F2": "2 V at 1.97 Å (144° apart)", "F3": "2 V at 1.96 and 2.04 Å (137° apart) and 1 Pb at 2.84 Å", "F4": "1 V at 1.99 Å, 1 Pb at 2.54 Å (V–F–Pb 110°) and 2 Tl at 2.87 and 2.89 Å"}, "shortest_distances_of_other_pairs_Å": {"Pb–V": 3.52, "V–V": 3.72}, "lowest_mixture_of_other_formulas": [{"formula": "TlVF4", "space_group": "C2/c", "share_of_atoms": 0.487, "formation_energy_eV_per_atom": -2.828, "structure_is_by_analogy": true}, {"formula": "TlV2F6", "space_group": "C2/m", "share_of_atoms": 0.269, "formation_energy_eV_per_atom": -2.893, "structure_is_from": "our own calculations"}, {"formula": "Pb5V3F19", "space_group": "Cm", "share_of_atoms": 0.231, "formation_energy_eV_per_atom": -2.87, "structure_is_from": "the Materials Project"}, {"formula": "Pb", "share_of_atoms": 0.013}], "energy_above_that_mixture_meV_per_atom": 7}, "structure": {"cell": {"a": 12.85, "b": 7.484, "c": 7.036, "beta": 122.89}, "sites": [["Tl", "4i", 0.3562, 0, 0.1294], ["Pb", "2a", 0, 0, 0], ["V", "2c", 0, 0, 0.5], ["V", "4f", 0.25, 0.25, 0.5], ["F", "4i", 0.1328, 0, 0.8052], ["F", "4i", 0.3065, 0, 0.5591], ["F", "8j", 0.0754, 0.1808, 0.4097], ["F", "8j", 0.1828, 0.213, 0.1727]], "relaxed_in": "r²SCAN+U (U = 1 eV on V)", "before_relaxation": {"source": "a calculated one from the Alexandria database", "space_group": "R-3m", "cell": {"a": 7.721, "c": 17.838}, "sites": [["Tl", "6c", 0, 0, 0.3737], ["Pb", "3a", 0, 0, 0], ["V", "9d", 0.5, 0, 0.5], ["F", "18h", 0.1252, 0.8748, 0.1562], ["F", "18h", 0.157, 0.843, 0.7215]]}}, "notes_on_the_results": {"notes": ["The crystal's relaxation moved far from the starting structure.", "The crystal's relaxation began in space group R-3m with 18 atoms in the primitive cell, and didn't keep that symmetry.", "Through its 5 F, Tl shares a face with 1 Pb, edges with 2 Tl, and corners with 2 Pb and 5 V. Through its 10 F, Pb shares faces with 2 Tl and 2 V, edges with 4 V, and corners with 4 Tl. Through its 6 F, V1 shares faces with 2 Pb, and corners with 2 Tl and 4 V (V–F–V 137°). Through its 6 F, V2 shares edges with 2 Pb, and corners with 4 Tl and 4 V (V–F–V 137 to 144°).", "The magnetic order is undecided, since the lowest states are too close to rank with confidence.", "Against the structure on which the magnetic orders were first compared, the lowest one's relaxation strains the crystal by up to 5.3% and shifts atoms by up to 0.64 Å.", "Occupations of the d shells' natural orbitals, out of 1 for each spin, with U = 1 eV on V: V2, majority 0.99 × 2, 0.56, 0.17, 0.14 and minority 0.14, 0.12, 0.06, 0.05, 0.04; V1, majority 0.99 × 2, 0.22, 0.18, 0.12 and minority 0.19, 0.17, 0.09, 0.08, 0.07.", "The electrons with a U may settle in several states, and this is the lowest that a search found in this cell. The orbitals with a U have less symmetry than the starting structure, and the atoms were free to follow.", "Any gap is under 0.05 eV. Its Fermi level lies about 0.3 eV above a gap of about 0.5 eV, with 1 electron between them for every 18 atoms, and about 0.4 eV below a gap of about 1.0 eV, with 2 holes between them for every 18 atoms.", "The crystal comes out as a metal with its U, which suits insulators: a U favours moments, and an order of charges or orbitals that would open a gap can be missed."]}, "run_times": {"relaxation_and_ground_state": ["The learned potential PET-OMat, first guess at the structure, which DFT may not use (18 atoms): 11 s on 4 vCPUs (AMD EPYC).", "r²SCAN+U single point, 9 runs (18 atoms): from 11 s (3×3×3 k-mesh, spin-polarised) to 41 s (4×4×4 k-mesh, light settings) on 4 vCPUs (Intel Xeon), summing to 3.7 min.", "r²SCAN+U single point, 23 runs (spin-polarised): from 10 s (18 atoms, 128 k-points, light settings) to 2.3 min (72 atoms, 64 k-points, light settings) on 16 vCPUs (Intel Xeon), summing to 16 min.", "r²SCAN+U search for the lowest filling of the orbitals, 3 runs (18 atoms, 2×2×2 k-mesh, spin-polarised, light settings): 40 s to 3.1 min each on 4 vCPUs (Intel Xeon), summing to 5.8 min.", "r²SCAN+U relaxation, 24 runs (spin-polarised): from 25 s (18 atoms, 7×7×7 k-mesh, 2 steps) to 9.9 min (72 atoms, 36 k-points, 22 steps) on 16 vCPUs (Intel Xeon), summing to 72 min.", "r²SCAN+U single point with band energies, 2 runs (18 atoms, 400 k-points, spin-polarised): 65 s (bands at 53 k-points) and 68 s (bands at 238 k-points) on 16 vCPUs (Intel Xeon).", "r²SCAN+U single point with density of states (18 atoms, 4×4×4 k-mesh, 8×8×8 k-mesh for the density of states, spin-polarised): 19 s on 16 vCPUs (Intel Xeon).", "r²SCAN+U+SOC single point with density of states (18 atoms, 4×4×4 k-mesh, 8×8×8 k-mesh for the density of states): 90 s on 16 vCPUs (Intel Xeon).", "Together these used 25 vCPU-hours."]}}